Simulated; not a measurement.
{"formula": "Ca2SiO4", "space_group": "I4/mmm", "property": "point defect", "of": {"defect": "La on Ca's site"}, "method": {"name": "r²SCAN supercell at one k-point, searched from several starting structures in PBEsol, corrected for its size, and set against HSE06's band edges", "program": "VASP 6.6.1, with our DFT code for the band edges and the permittivity, and pydefect 0.10.1 for the correction"}, "notes": ["Charges from +1 to −1 were calculated, in a supercell of 63 atoms whose images lie 9.5 Å apart. There, at one mean-value k-point, away from Γ, VASP relaxed ten defect structures with PBEsol, and then, with r²SCAN, the best at each charge that the defect held. A relaxation stops, often at its first step in the second functional, once it is predicted to gain under 4 meV more in the first or 8 meV in the second, and that gain is counted. One that runs out of steps may have up to 50 meV left. The size correction (after Kumagai and Oba) uses a static permittivity of 11.7 to 16.3 by axis.", "Where La has a partly filled d or f shell, its levels are less sure, since r²SCAN misplaces such a shell.", "The remaining notes are on the crystal's structure and ground state.", "The gap in r²SCAN is typically 20 to 30% too narrow, by our tests."], "caution": "Some of these results are doubtful; see the notes after them.", "values": {"host_band_gap_eV": 6.13, "stable_charges": [1, 0], "further_charges_may_be_stable": true, "transition_levels": [{"charges": "+1/0", "above_valence_band_eV": null, "below_conduction_band_eV": null}], "formation_energy_with_fermi_level_at_valence_band_top_eV": {"+1": -2.94, "0": null, "-1": 8.52}, "formation_energy_with_fermi_level_in_mid_gap_eV": 0.13, "growth_for_these_energies": {"favours_the_defect": "most", "chemical_potentials_from_elements_at_0_K_eV": {"La": -1.91, "Ca": -1.42}, "in_equilibrium_with": ["the phases into which the crystal would decompose, in its place", "solid Ca₃SiO₅ from the Materials Project", "solid Ca₈Si₅O₁₈ from the Materials Project", "solid LaSi₂ from the Materials Project", "solid CaLa₄Si₃O₁₃ from the Materials Project"]}, "unpaired_electrons": {"+1": 0, "0": 1}}, "structure": {"cell": {"a": 3.567, "c": 11.637}, "sites": [["Ca", "4e", 0, 0, 0.3538], ["Si", "2a", 0, 0, 0], ["O", "4c", 0, 0.5, 0], ["O", "4e", 0, 0, 0.1553]], "relaxed_in": "r²SCAN", "starting_structure": "a calculated one from the Materials Project"}, "ground_state": {"method": "r²SCAN", "program": "our DFT code", "energy_above_hull_meV_per_atom": 153, "magnetic_order": "none"}, "notes_on_the_results": {"notes": ["Aligned by the mean electrostatic potential, HSE06's valence-band top lies 0.80 eV below r²SCAN's, and its conduction-band bottom 0.41 eV above r²SCAN's, whose gap is 4.92 eV with the supercell's settings. Unless it is said below, a deep level stays put while those edges move, so its depth changes by that edge's shift.", "It isn't known whether the defect can turn negative.", "At a charge of +1, it has 9 O at 2.32 to 2.52 Å, where Ca had 9 O at 2.31 to 2.52 Å. At a charge of 0 the defect has the localised electron. 71% of its orbital is on one La. The La's 9 bonds to O, of 2.32 to 2.52 Å, change by between −0.03 and +0.09 Å.", "These energies put the crystal 129 meV per atom above its competing phases of other formulas, so it is taken as level with them, which narrows the chemical potentials' range or fixes them.", "The following capture's numbers are only for information, and aren't settled, since the energy of one of its two charges isn't. At a charge of 0 the defect can capture a hole from the valence-band top, which frees 5.18 eV. The atoms then move, by 1.5 amu^½ Å in mass-weighted distance, and give 0.88 eV to phonons, so the emission peaks at 4.30 eV. Of that relaxation, 0.47 eV is the correction for the cell's size, mostly for the ions' polarisation beyond it. The motion and its forces are only those within the cell. By the forces that set off that motion, the phonons' mean energy is 63 meV, and so the Huang–Rhys factor is 14. That makes the band 0.56 eV wide at half its height in the cold, and 0.61 eV at 300 K. The two states' parabolas cross 5.2 eV up, which is the classical barrier to capture without light. Any error in HSE06's gap passes into these energies.", "At a charge of 0 the electron settles on La, whose empty 4f levels r²SCAN puts too low, so that charge's energy and levels aren't settled.", "These numbers aren't settled, and are only for information. With the Fermi level at the valence-band top, the formation energy came out at 2.24 eV at a charge of 0. A localised carrier's energy is from an orbital of the distorted cell without it, and moves with its band edge from r²SCAN to HSE06. Counted from the valence-band top, the runs put the level (+1/0) at 5.18 eV.", "O₂ is taken as no richer than at 1000 K and 1 bar, and all else is at 0 K. With the Fermi level less than 2.94 eV above the valence-band top its energy is below zero, so it would form until it had pushed the Fermi level back. No growth is in equilibrium with so unstable a crystal. Its own atoms' chemical potentials are on average 0.13 eV higher than those that are used, and one element's may be many times that, which would shift the formation energies, but not the levels.", "Only the nearest neighbours are listed, so longer bonds may be left out. HSE06 often makes so wide a gap too narrow, by a few tenths of an eV or, in the widest, by over 2 eV, so levels may lie further from one edge or both than is given, and one just inside the true gap may be missed. The edges' error also passes into the formation energies of charged states, and of those with a shallow or localised carrier.", "The remaining notes are on the crystal's structure and ground state.", "The crystal lies 153 meV per atom above another structure of this formula, a measured one (COD 9014595) in space group Pnma."], "on_the_method": {"known_error": "Twenty donors' levels were 0.15 eV from measured ones on average, but the seven deeper than 0.1 eV were 0.4 off and the worst 1.4; formation energies were 0.5 eV off for Schottky and Frenkel pairs, nearly all in halides, and a like calculation of neutral oxygen vacancies was 0.8 eV off."}}, "run_times": {"this_property": ["Our DFT code, r²SCAN single point (7 atoms, 147 k-points): 5 s on 4 vCPUs (AMD EPYC).", "Our DFT code, HSE06 single point with band energies (7 atoms, 64 k-points, bands at 2 k-points): 86 s on 16 vCPUs (AMD EPYC).", "Our DFT code, r²SCAN single point with band energies (7 atoms, 243 k-points, bands at 4 k-points): 5 s on 4 vCPUs (AMD EPYC).", "Our DFT code, r²SCAN DFPT Γ-point phonons, permittivity and Born charges with their ground state (7 atoms, 147 k-points, further k-points of its own for the field's response): 17 s on 4 vCPUs (AMD EPYC).", "pydefect, finite-size charge corrections, 16 runs: 2 to 3 s each on 4 vCPUs (AMD EPYC), summing to 34 s.", "Its runs, timed or not, include those on the perfect crystal, and any on an element, but not those behind its hull of competing phases."]}}